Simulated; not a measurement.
{"formula": "NaSbI4", "space_group": "C2/m", "property": "one free layer's structure and bands, and the energy to peel it off the crystal", "method": {"name": "r²SCAN+rVV10, with HSE06 for the gap that is marked so", "program": "dft", "known_error": "In our tests its exfoliation energies lay within the wide scatter of measurements for three crystals and 35% under the one measurement for a fourth, the gaps of 11 monolayers were on average a fifth narrower than tunnelling spectra give on a substrate (which itself narrows them), and the ionisation energies of three dichalcogenides were within 0.15 eV of the usual values on a substrate, so that with the narrow gaps their affinities came out 0.4 to 0.6 eV too large, while wide-gap BN's ionisation energy was 1.5 eV too small. Those tests were all without HSE06."}, "notes": ["Here k is in the reciprocal vectors of the layer's cell.", "The layer's other figures leave out spin–orbit coupling.", "The shortest contact between the crystal's layers is I–I.", "The layer was relaxed with about 14 Å of vacuum between its images, keeping its symmetry, and wasn't tested for distortions or unstable vibrations. Its cell is converged to about 0.3% by its stress, with any steps made between relaxations in fixed cells.", "The space group and the ground state are the bulk crystal's, as are the sizes of the errors in the later notes, though their warnings about the method hold for the layer too.", "The remaining notes are on the crystal's structure and ground state.", "The gap of a halide in r²SCAN+rVV10 is typically 25 to 35% too narrow, by our tests.", "With spin–orbit coupling a gap in r²SCAN+rVV10 is usually too narrow, so it needn't be nearer the real one than the gap without."], "caution": "Some of these results are doubtful; see the notes after them.", "structure": {"free_layer": {"layer_group_in_its_standard_setting": "p2/m11", "cell": {"a": 4.348, "b": 7.729, "gamma": 90.0}, "columns": ["element", "x", "y", "height_Å"], "atoms": [["Na", 0.0, 0.0, 0.0], ["Sb", 0.5, 0.5, 0.0], ["I", 0.0, 0.3447, -1.802], ["I", 0.5, 0.8165, -1.746], ["I", 0.5, 0.1835, 1.746], ["I", 0.0, 0.6553, 1.802]], "relaxed_in": "r²SCAN+rVV10"}, "bulk_crystal": {"cell": {"a": 15.806, "b": 4.348, "c": 7.729, "beta": 119.14}, "sites": [["Na", "2a", 0, 0, 0], ["Sb", "2d", 0, 0.5, 0.5], ["I", "4i", 0.1317, 0, 0.7854], ["I", "4i", 0.3751, 0, 0.6929]], "relaxed_in": "r²SCAN+rVV10", "starting_structure": "a calculated one from the Alexandria database"}}, "values": {"exfoliation_energy_meV_per_Å2": 11.0, "exfoliation_energy_meV_per_atom": 62, "exfoliation_energy_from_a_better_stacking_meV_per_Å2": 12.1, "layer_band_gap_eV": 2.03, "layer_gap_is_direct": null, "layer_least_direct_gap_eV": 2.11, "layer_least_direct_gap_at": "Γ", "layer_band_gap_hse06_eV": 2.4, "layer_band_gap_with_spin_orbit_eV": 1.76, "layer_ionisation_energy_eV": 6.49, "layer_electron_affinity_eV": 4.46, "layer_magnetic_order": "none", "layer_thickness_between_outermost_nuclei_Å": 3.6, "layer_strain_when_freed_percent": 0.0, "layer_spacing_in_the_crystal_Å": 6.9, "shortest_contact_between_layers_Å": 4.2}, "ground_state": {"method": "r²SCAN+rVV10", "program": "dft", "energy_above_hull_meV_per_atom": 24, "magnetic_order": "none"}, "notes_on_the_results": {"notes": ["By an estimate from runs of rigid layers, the crystal would gain 1.0 meV/Å² by sliding its layers to another stacking.", "The layer's gap comes out indirect, with its valence top at a point near k = (0.15, 0.5) and its conduction bottom at Γ, but by under 0.1 eV, too little for the method to settle.", "In HSE06, by the DFT code, at the same positions and without spin–orbit coupling, the layer's gap is 2.40 eV, indirect by 0.16 eV. The crystal's gap in HSE06 is 2.02 eV.", "In the DFT code's r²SCAN+rVV10, the layer's gap is 1.76 eV with spin–orbit coupling and 2.03 eV without."]}, "run_times": {"this_property": ["r²SCAN+rVV10 single point, 10 runs (6 atoms): from 10 s to 19 s (both of those: 72 k-points) on 4 vCPUs, summing to 2.3 min.", "r²SCAN+rVV10 relaxation in a fixed cell (6 atoms, 18 k-points, cell with vacuum, 4 steps): 16 s on 4 vCPUs (AMD EPYC).", "r²SCAN+rVV10 single point with band energies, 4 runs (6 atoms, cell with vacuum): from 7 s (18 k-points, bands at 45 k-points) to 15 s (16 k-points, bands at 42 k-points) on 16 vCPUs (AMD EPYC), summing to 41 s.", "HSE06 single point with band energies (6 atoms, 18 k-points, bands at 9 k-points): 15 s on 32 vCPUs (AMD EPYC).", "HSE06 single point with band energies (6 atoms, 48 k-points, bands at 6 k-points): 18 s on 16 vCPUs (AMD EPYC).", "r²SCAN+rVV10+SOC single point with band energies, 2 runs (6 atoms, 15 k-points, cell with vacuum): 9 s (bands at 13 k-points) and 11 s (with a search for the band edges over many further k-points) on 16 vCPUs (AMD EPYC).", "Together these used 39 vCPU-minutes."]}}